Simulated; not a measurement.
{"material": "amorphous Si₇₁Y₂₉ oxynitride with 39% N", "family": "silicate glasses and oxynitrides", "design": {"base": "Si", "second": "Y", "second_percent": 29, "third": null, "third_percent": 0, "fourth": null, "fourth_percent": 0, "nitrogen": 39}, "nominal_atomic_percent": {"N": 23.72, "O": 37.1, "Si": 27.82, "Y": 11.36}, "method": "One cell of this glass, which learned potentials quenched from the melt and DFT then relaxed. One cell's values scatter about the glass's. Springs kept the hot anions from pairing. So fast a quench leaves more disorder than a real glass has, and the composition may really crystallise or unmix. VASP then calculated the cells in r²SCAN+rVV10 at one k-point, without spin. A learned potential proposes how the ions follow a strain or a field, and directions in which it slides are pinned. That can leave one cell's modulus a fifth too high. The moduli are Voigt's averages, an upper bound. Neighbours are counted within 1.32 times the cation's usual distance to its three nearest anions, and their means are over the cations. The mean bond length averages each kind of bond's median. The formation energy is from the elements' crystals and molecules, with no correction. The electrons' responses are plain r²SCAN's. The spectrum is of independent electrons on a finer mesh, with the empty bands raised by HSE06's shift. Tauc's line is fitted where α is 30,000 to 200,000 per cm, and no gap is given where it ends well below the cells' lowest transitions. The index is at 633 nm, from ε∞ in a finite field, with that spectrum's dispersion.", "check_against_measurements": {"summary": "Against measurements on dense films and bulk glasses of oxides and oxynitrides, this method's mean error, and its root-mean-square error in a change, were: density 1% low and 5% (45 cases); Young's modulus 18% low and 21% (29 cases); index 1% high and 3% (34 cases); dielectric constant κ 3% low and 37% (76 cases); Tauc gap 13% low and 23% (31 cases, and 1 with no value). Over amorphous materials of all sorts, they were 1% high and 2% for 50 bond lengths, and 1% high and 13% for 53 coordination numbers. No formation energy or thermal conductivity was compared.", "properties": {"density": {"bar": "met", "least_change_taken_as_resolved": "12%"}, "Young's modulus": {"bar": "missed, with an error in a change of 21% (23% among films), against a bar of 11% and 64% for predicting no change", "least_change_taken_as_resolved": "26%"}, "refractive index": {"bar": "missed, with an error in a change of 4.1% among films, against a bar of 3.5% and 19% for predicting no change", "least_change_taken_as_resolved": "7%"}, "dielectric constant κ": {"bar": "missed, with an error in a change of 37% (45% among films), against a bar of 15% and 90% for predicting no change", "least_change_taken_as_resolved": "45%"}, "Tauc gap": {"bar": "missed, with an error in a change of 23%, against a bar of 9% and 39% for predicting no change", "least_change_taken_as_resolved": "26%"}, "mean bond length": {"bar": "missed, with an error in a change of 2.7% among films, against a bar of 2% and 22% for predicting no change", "least_change_taken_as_resolved": "4%"}, "mean coordination number": {"bar": "missed, with an error in a change of 13% (15% among films), against a bar of 10% and 69% for predicting no change", "least_change_taken_as_resolved": "17%"}}}, "atoms_in_the_cell": {"N": 23, "O": 36, "Si": 27, "Y": 11}, "density_g_per_cm3": 3.61, "youngs_modulus_gpa": 130.578, "mean_coordination": 4.711, "mean_bond_length_angstrom": 1.969, "formation_energy_ev_per_atom": -2.422, "static_dielectric_constant": 10.766, "refractive_index": 1.881, "tauc_gap_ev": 4.42, "bulk_modulus_gpa": 93.639, "shear_modulus_gpa": 51.507, "electronic_dielectric_constant": 3.445, "hse06_gap_between_levels_at_gamma_ev": 4.332, "failures": [], "structure_from_the_learned_potential": {"cubic_cell_side_angstrom": 10.697, "positions_angstrom": {"N": [[7.321, 7.226, 6.208], [4.131, 6.836, 5.763], [7.314, 7.56, 3.596], [0.808, 8.746, 0.03], [6.811, 1.182, 3.326], [3.387, 0.05, 2.794], [8.514, 5.873, 8.604], [3.637, 3.43, 6.806], [9.713, 8.385, 4.955], [2.805, 8.193, 8.832], [1.535, 8.071, 6.179], [2.623, 7.026, 0.867], [6.764, 9.715, 2.197], [0.767, 3.924, 4.58], [10.356, 5.905, 6.291], [2.283, 2.583, 2.619], [5.502, 2.268, 8.6], [0.381, 4.627, 1.798], [6.504, 3.998, 3.719], [0.044, 4.34, 8.569], [2.963, 5.115, 2.982], [6.662, 2.069, 6.033], [6.454, 4.669, 7.109]], "O": [[10.197, 0.955, 6.543], [5.127, 9.816, 4.663], [6.632, 0.715, 0.067], [6.485, 10.477, 7.943], [8.003, 5.287, 1.698], [9.069, 9.198, 9.563], [4.989, 5.643, 1.266], [4.333, 7.454, 3.039], [8.92, 3.508, 5.81], [6.082, 3.35, 0.327], [2.023, 0.753, 0.563], [7.315, 7.667, 0.64], [3.668, 9.491, 0.286], [2.434, 1.319, 5.122], [9.352, 8.59, 2.206], [4.463, 4.842, 8.902], [4.281, 0.756, 6.776], [2.545, 3.358, 0.082], [1.022, 8.964, 2.976], [9.099, 3.573, 10.625], [0.158, 2.158, 1.059], [0.932, 6.651, 4.081], [9.002, 5.264, 4.058], [8.905, 3.075, 2.62], [4.5, 2.35, 3.995], [4.406, 1.454, 0.599], [8.771, 0.668, 1.209], [1.859, 1.645, 7.673], [10.432, 1.739, 9.11], [6.339, 7.147, 8.764], [0.143, 7.366, 8.466], [2.188, 5.925, 7.706], [8.28, 2.906, 8.219], [7.683, 9.882, 4.895], [0.535, 10.041, 8.351], [10.09, 0.091, 3.488]], "Si": [[0.242, 7.306, 5.413], [3.484, 0.147, 1.14], [1.779, 2.323, 1.012], [6.122, 2.449, 4.309], [10.235, 9.188, 3.566], [5.674, 1.981, 10.297], [7.996, 8.178, 5.023], [7.603, 3.386, 6.821], [3.074, 1.822, 6.545], [7.644, 8.24, 2.118], [10.044, 4.625, 5.144], [8.025, 4.435, 3.041], [3.701, 6.398, 1.99], [7.283, 0.549, 1.668], [5.033, 3.798, 7.796], [5.779, 1.062, 7.338], [7.281, 6.33, 7.592], [3.101, 1.451, 3.642], [0.368, 0.88, 7.86], [10.6, 8.881, 9.316], [1.718, 7.533, 7.743], [2.51, 8.342, 10.505], [9.631, 3.186, 9.114], [10.057, 5.781, 8.004], [9.912, 3.496, 1.362], [6.406, 10.187, 3.832], [1.488, 4.15, 3.037]], "Y": [[6.904, 5.523, 10.627], [7.0, 9.223, 9.641], [5.821, 6.237, 4.561], [3.28, 8.728, 4.442], [10.683, 10.557, 1.23], [2.456, 5.448, 5.456], [2.236, 3.955, 8.728], [4.36, 6.882, 7.903], [8.981, 1.22, 4.9], [4.486, 3.633, 1.924], [0.601, 6.945, 1.822]]}}, "structure_relaxed_by_dft": {"cubic_cell_side_angstrom": 10.661, "positions_angstrom": {"N": [[7.317, 7.25, 6.199], [4.118, 6.769, 5.729], [7.338, 7.552, 3.575], [0.843, 8.71, 0.024], [6.716, 1.188, 3.31], [3.421, 0.049, 2.817], [8.498, 5.885, 8.593], [3.61, 3.407, 6.807], [9.717, 8.39, 4.902], [2.809, 8.194, 8.784], [1.552, 8.035, 6.136], [2.626, 6.954, 0.823], [6.748, 9.688, 2.179], [0.739, 3.864, 4.57], [10.33, 5.895, 6.277], [2.26, 2.559, 2.629], [5.478, 2.247, 8.563], [0.373, 4.608, 1.798], [6.473, 3.99, 3.717], [0.041, 4.307, 8.553], [2.952, 5.093, 2.97], [6.617, 2.073, 6.018], [6.44, 4.667, 7.097]], "O": [[10.132, 0.975, 6.479], [5.14, 9.711, 4.685], [6.556, 0.646, 0.028], [6.487, 10.426, 7.901], [8.017, 5.225, 1.686], [9.107, 9.297, 9.698], [5.0, 5.598, 1.295], [4.314, 7.445, 3.008], [8.89, 3.513, 5.805], [6.064, 3.297, 0.338], [1.981, 0.705, 0.609], [7.329, 7.625, 0.624], [3.68, 9.434, 0.303], [2.401, 1.293, 5.129], [9.357, 8.61, 2.159], [4.466, 4.827, 8.903], [4.253, 0.724, 6.775], [2.549, 3.317, 0.104], [1.1, 8.877, 2.994], [9.042, 3.557, 10.6], [0.135, 2.159, 1.052], [0.907, 6.57, 4.056], [8.955, 5.273, 4.074], [8.901, 3.058, 2.698], [4.447, 2.375, 4.032], [4.364, 1.431, 0.597], [8.653, 0.851, 1.232], [1.823, 1.629, 7.665], [10.351, 1.678, 9.094], [6.318, 7.124, 8.748], [0.136, 7.361, 8.425], [2.185, 5.915, 7.699], [8.238, 2.893, 8.204], [7.702, 9.894, 4.844], [0.51, 9.982, 8.268], [10.151, 0.132, 3.38]], "Si": [[0.253, 7.289, 5.373], [3.46, 0.117, 1.16], [1.757, 2.287, 1.031], [6.074, 2.449, 4.316], [10.271, 9.191, 3.518], [5.631, 1.945, 10.245], [8.003, 8.187, 4.999], [7.57, 3.371, 6.802], [3.049, 1.8, 6.549], [7.643, 8.226, 2.096], [10.013, 4.621, 5.135], [7.994, 4.426, 3.062], [3.689, 6.36, 1.977], [7.176, 0.579, 1.658], [5.018, 3.786, 7.779], [5.766, 1.046, 7.3], [7.268, 6.325, 7.566], [3.079, 1.44, 3.654], [0.331, 0.868, 7.804], [10.587, 8.85, 9.293], [1.722, 7.526, 7.704], [2.526, 8.301, 10.46], [9.587, 3.154, 9.097], [10.027, 5.751, 7.982], [9.847, 3.493, 1.379], [6.384, 10.146, 3.823], [1.472, 4.133, 3.038]], "Y": [[6.874, 5.483, 10.592], [7.001, 9.182, 9.588], [5.792, 6.251, 4.494], [3.237, 8.717, 4.396], [10.481, 10.554, 1.04], [2.451, 5.394, 5.464], [2.236, 3.958, 8.743], [4.358, 6.864, 7.863], [9.031, 1.312, 4.745], [4.448, 3.585, 1.912], [0.605, 6.915, 1.803]]}}, "run_times": ["melt and quench on the learned potential PET-MAD-S 1.6, 6 runs (97 atoms): 9,827 to 10,267 s each on 4 vCPUs (AMD EPYC).", "r²SCAN+rVV10 relaxation in VASP, 6 runs (97 atoms): 265 to 501 s each on 16 vCPUs (AMD EPYC, Intel Xeon).", "r²SCAN response to a field in VASP, 4 runs (97 atoms): 744 to 1,612 s each on 16 vCPUs (AMD EPYC, Intel Xeon).", "r²SCAN+rVV10 force constants in VASP, 4 runs (97 atoms): 386 to 659 s each on 16 vCPUs (AMD EPYC, Intel Xeon).", "r²SCAN+rVV10 elastic constants in VASP, 6 runs (97 atoms): 555 to 959 s each on 16 vCPUs (AMD EPYC, Intel Xeon).", "HSE06 levels in VASP, 4 runs (97 atoms): 99 to 200 s each on 16 vCPUs (AMD EPYC, Intel Xeon).", "r²SCAN optical spectrum in VASP, 4 runs (97 atoms): 373 to 666 s each on 16 vCPUs (AMD EPYC, Intel Xeon)."]}